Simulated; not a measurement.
{"material": "amorphous SiO₂/largely crystalline HfO₂ with an oxide layer of Ti, at 3.6×10¹⁴ cations/cm²", "family": "thinner and thicker dipole layers between amorphous silica and largely crystalline hafnia", "design": {"dopant": "Ti", "codopant": null, "share": 50, "cations": 4}, "added_cations_1e14_per_cm2": {"Ti": 3.63}, "method": "Learned potentials made this structure. NEP89 quenched the two films, and PET-MAD relaxed them, and then, with every mass set to 25 u, melted the middle of the stack at 5000 K, held it at 3200 K for 4.5 ps, cooled it to 1400 K in 9 ps and then to 100 K, and relaxed it. r²SCAN at 500 eV (PAW, Γ point, dipole correction) then relaxed it for up to 12 steps, towards 0.12 eV/Å. Atoms tagged 0 stayed where the potentials put them, and those tagged 2 moved as one body. The undoped stacks' and crystalline oxides' values were calculated beforehand in the DFT code, with the same PAW files. A threshold shift is the vacuum step of a blank, which is the same stack with a layer of HfO₂, less this stack's. The blank's layer has as many cations as this one. What HSE06 adds to the blank is taken from a blank with eight. No cell was tested for whether bonds still join the silica to the hafnia.", "check_against_measurements": "At this dose the method failed its check. With La, Al and Y, mean shifts from the blank were 0.165 V off, where predicting no shift gives 0.166, though the three came out in the measured order. From the stack with no layer, which wasn't the check's zero, they were 0.05 V off. The measured values were interpolated or scaled from other doses, and the other elements and quantities are unchecked at this one. Measured with Ti alone, in other stacks: about +0.25 V for 1 nm of its oxide (Maeng et al., Applied Physics Letters 96, 082905, 2010).", "limits": "There is no silicon channel, gate metal or fixed charge, and the layer was put at the interface by hand. The potentials have no explicit long-range electrostatics. PET-MAD's energies favour large dipoles more than r²SCAN's do, so it probably exaggerates differences between layers. The slab's free faces can set its gap. The melt's height is fixed by an assumed volume for each oxide, which the added thickness mostly repeats.", "note": "This is one small glass. Its step scatters from glass to glass by 0.6 to 1.2 V, depending on the layer, so only the mean of many is a prediction. A state's shares are as the DFT code divides it among the atoms, and another division would give other shares.", "zero_of_the_shifts": "The blank only adds HfO₂ to HfO₂, which should shift nothing, yet its vacuum step lies 0.21 ± 0.05 V from that of the stack with no layer, for an unknown cause. So the zero of these shifts is unsure by about that much, and those from the blank were mostly more negative than the measured ones. This layer's mean shift is negative from the blank and positive from the stack with no layer, so the calculation doesn't show which way it moves a threshold.", "threshold_shift_of_all_cells_V": {"mean": -0.083, "standard_error": 0.065, "cells": 126, "mean_from_the_stack_with_no_layer": 0.122}, "r2SCAN": {"vacuum_step_hafnia_less_silica_eV": -2.262, "slab_gap_eV": 3.459, "highest_filled_state_shares": {"O": 0.95, "Si": 0.02, "Hf": 0.02, "Ti": 0.01}, "lowest_empty_state_shares": {"O": 0.21, "Si": 0.0, "Hf": 0.04, "Ti": 0.75}, "threshold_shift_V": 0.949, "largest_force_left_eV_per_angstrom": 0.066, "dopants": {"Ti": {"effective_coordination_number": 4.43, "oxygen_bond_angstrom": 1.87, "share_of_its_oxygens_on_Si": 0.47, "share_of_its_oxygens_on_Hf": 0.65}}, "Si_O_Si_bridges": 40, "oxygens_on_one_Si": 16, "O_O_bonds": 0}, "structure_from_the_learned_potentials": {"cell_angstrom": [10.5, 10.5, 27.0], "elements": "O Si O Si O O O Si Si Si Si O O O O O O O Si O O O O O O O O Si Si O O O Si Si Si Si O O O O O Si O Si Si O O Si O O O Si Si Si O O Si O O O O O O O O O O Si Si O O Si O O O O Hf O Hf O Hf O O O O O O O Hf O O O O Hf O Hf Hf Hf Hf Hf O O O O O O O O Hf Hf O O O O O O O O Hf Hf O O Hf O Hf O O Hf O Hf O Hf O O Hf O Hf O Hf Hf O Hf O O O O O Ti O Ti Ti O Ti O O O", "tags": "111000110111011110001100110111010010110011110001111000000001000001000001122112111111121221121221221122221211112111222112122222222112112122121122111111111111", "positions_angstrom": [[7.491, 0.276, 14.206], [2.949, 1.833, 12.213], [6.775, 2.461, 9.887], [8.991, 2.382, 6.203], [5.299, 9.043, 7.102], [9.316, 6.219, 5.117], [4.325, 7.539, 16.178], [9.605, 1.589, 10.875], [4.609, 7.704, 7.685], [0.376, 4.425, 10.239], [6.916, 2.446, 11.52], [1.868, 10.079, 9.905], [9.418, 9.768, 7.464], [10.464, 2.844, 10.329], [6.927, 5.62, 9.497], [5.552, 6.401, 11.53], [4.284, 5.109, 9.511], [3.86, 3.095, 7.99], [1.38, 1.75, 6.562], [6.755, 5.609, 5.109], [1.666, 4.17, 15.228], [4.9, 7.569, 9.275], [10.026, 8.776, 5.116], [5.055, 3.831, 5.85], [6.309, 3.79, 12.168], [8.831, 0.905, 9.618], [8.08, 2.36, 7.557], [5.548, 7.189, 12.932], [0.657, 8.026, 13.466], [1.55, 9.086, 14.442], [10.437, 7.407, 7.314], [0.68, 5.029, 11.722], [5.292, 5.45, 5.783], [2.692, 6.386, 6.134], [2.642, 0.86, 9.299], [8.342, 5.941, 8.743], [2.158, 0.976, 16.112], [9.651, 5.318, 9.541], [0.071, 2.704, 6.475], [8.96, 0.892, 5.498], [1.785, 4.369, 9.422], [6.631, 9.791, 17.239], [1.229, 8.449, 11.974], [0.678, 9.5, 10.815], [9.948, 10.167, 5.966], [8.339, 5.241, 7.302], [8.464, 3.611, 5.284], [7.562, 1.51, 8.827], [10.439, 0.314, 11.477], [1.716, 2.76, 12.742], [2.792, 0.242, 12.493], [4.161, 2.634, 6.468], [5.199, 0.071, 7.617], [8.218, 5.172, 5.683], [0.951, 0.298, 5.964], [2.693, 2.35, 5.796], [10.4, 7.28, 5.684], [2.547, 5.174, 7.227], [3.906, 0.121, 8.595], [10.254, 8.662, 9.767], [8.208, 7.57, 8.583], [5.4, 6.366, 7.15], [3.919, 6.022, 5.1], [6.625, 0.3, 8.324], [1.715, 1.569, 8.125], [3.04, 1.861, 10.552], [4.995, 1.237, 6.491], [9.597, 8.398, 8.314], [3.162, 4.442, 8.555], [3.12, 7.67, 7.028], [1.366, 6.71, 5.282], [5.455, 6.158, 9.941], [6.399, 2.737, 14.687], [1.628, 9.705, 21.896], [1.63, 6.208, 21.9], [4.089, 7.902, 12.998], [0.963, 2.616, 16.478], [1.627, 2.705, 21.897], [8.053, 8.972, 14.412], [7.88, 9.587, 18.289], [3.699, 0.99, 17.601], [5.802, 6.082, 14.165], [4.658, 10.151, 14.367], [5.039, 6.138, 18.21], [8.506, 2.222, 11.885], [4.034, 4.458, 19.887], [2.592, 2.795, 17.749], [9.283, 4.463, 19.886], [2.779, 7.956, 21.472], [6.79, 8.591, 16.133], [2.694, 9.688, 17.742], [9.287, 7.955, 19.887], [10.004, 4.387, 16.354], [2.776, 0.956, 21.469], [6.554, 0.958, 20.083], [5.949, 6.32, 16.322], [0.193, 9.706, 20.367], [5.444, 6.207, 20.371], [3.284, 7.716, 17.755], [9.122, 7.991, 17.794], [9.28, 0.962, 19.884], [1.308, 4.458, 20.082], [9.32, 9.71, 21.835], [9.318, 2.71, 21.836], [7.739, 6.553, 17.523], [9.321, 6.207, 21.842], [4.89, 1.465, 16.14], [1.47, 7.798, 16.733], [0.94, 5.886, 16.199], [3.881, 4.354, 17.764], [6.558, 4.459, 20.081], [7.021, 4.477, 16.557], [10.469, 2.558, 18.25], [2.423, 5.73, 17.589], [4.03, 0.957, 19.886], [6.881, 6.207, 21.9], [4.071, 9.708, 21.844], [10.151, 1.014, 16.18], [1.009, 9.787, 16.416], [8.025, 0.958, 21.468], [10.25, 6.252, 18.103], [4.071, 6.205, 21.84], [8.03, 7.956, 21.471], [1.313, 7.957, 20.081], [2.776, 4.455, 21.471], [6.877, 2.709, 21.898], [6.561, 7.956, 20.082], [5.44, 2.708, 20.37], [6.879, 9.706, 21.897], [8.993, 0.992, 17.838], [10.446, 9.758, 18.233], [5.441, 9.706, 20.372], [6.774, 8.189, 13.159], [9.558, 8.692, 15.982], [0.191, 2.708, 20.368], [6.156, 1.141, 12.143], [8.028, 4.458, 21.47], [1.305, 0.957, 20.08], [8.661, 4.639, 17.78], [0.193, 6.208, 20.371], [5.209, 2.756, 18.232], [5.119, 4.103, 13.721], [4.036, 7.963, 19.89], [4.067, 2.707, 21.839], [7.916, 2.718, 17.93], [7.183, 0.759, 16.736], [9.611, 8.369, 13.373], [6.368, 2.618, 16.625], [4.667, 4.538, 15.953], [5.852, 1.04, 13.94], [3.293, 9.41, 13.578], [0.953, 6.532, 14.149], [1.692, 4.553, 13.215], [5.26, 9.85, 18.098], [3.38, 4.931, 13.042], [4.184, 2.323, 13.195]]}, "structure_after_r2SCAN": {"cell_angstrom": [10.5, 10.5, 27.0], "elements": "O Si O Si O O O Si Si Si Si O O O O O O O Si O O O O O O O O Si Si O O O Si Si Si Si O O O O O Si O Si Si O O Si O O O Si Si Si O O Si O O O O O O O O O O Si Si O O Si O O O O Hf O Hf O Hf O O O O O O O Hf O O O O Hf O Hf Hf Hf Hf Hf O O O O O O O O Hf Hf O O O O O O O O Hf Hf O O Hf O Hf O O Hf O Hf O Hf O O Hf O Hf O Hf Hf O Hf O O O O O Ti O Ti Ti O Ti O O O", "tags": "111000110111011110001100110111010010110011110001111000000001000001000001122112111111121221121221221122221211112111222112122222222112112122121122111111111111", "positions_angstrom": [[7.329, 0.3, 14.02], [2.8, 1.826, 12.144], [6.765, 2.506, 9.822], [8.991, 2.382, 6.203], [5.299, 9.043, 7.102], [9.316, 6.219, 5.117], [3.904, 7.583, 15.949], [9.558, 1.597, 10.854], [4.609, 7.704, 7.685], [0.344, 4.414, 10.178], [6.859, 2.465, 11.446], [1.845, 10.061, 9.863], [9.418, 9.768, 7.464], [10.4, 2.85, 10.284], [6.936, 5.622, 9.512], [5.411, 6.293, 11.487], [4.29, 5.096, 9.476], [3.86, 3.095, 7.99], [1.38, 1.75, 6.562], [6.755, 5.609, 5.109], [1.338, 4.192, 15.097], [4.905, 7.568, 9.271], [10.026, 8.776, 5.116], [5.055, 3.831, 5.85], [6.24, 3.796, 12.104], [8.795, 0.89, 9.614], [8.08, 2.36, 7.557], [5.33, 7.214, 12.784], [0.442, 8.04, 13.323], [1.296, 9.092, 14.33], [10.437, 7.407, 7.314], [0.548, 5.042, 11.664], [5.292, 5.45, 5.783], [2.692, 6.386, 6.134], [2.626, 0.841, 9.269], [8.342, 5.941, 8.743], [1.752, 0.999, 15.879], [9.658, 5.329, 9.494], [0.071, 2.704, 6.475], [8.96, 0.892, 5.498], [1.787, 4.359, 9.433], [6.202, 9.768, 16.97], [1.162, 8.445, 11.907], [0.642, 9.529, 10.772], [9.948, 10.167, 5.966], [8.339, 5.241, 7.302], [8.464, 3.611, 5.284], [7.55, 1.513, 8.806], [10.424, 0.344, 11.451], [1.558, 2.738, 12.666], [2.617, 0.244, 12.459], [4.161, 2.634, 6.468], [5.199, 0.071, 7.617], [8.218, 5.172, 5.683], [0.951, 0.298, 5.964], [2.693, 2.35, 5.796], [10.4, 7.28, 5.684], [2.547, 5.174, 7.227], [3.906, 0.121, 8.595], [10.214, 8.671, 9.767], [8.208, 7.57, 8.583], [5.4, 6.366, 7.15], [3.919, 6.022, 5.1], [6.625, 0.3, 8.324], [1.715, 1.569, 8.125], [2.977, 1.858, 10.512], [4.995, 1.237, 6.491], [9.597, 8.398, 8.314], [3.162, 4.442, 8.555], [3.12, 7.67, 7.028], [1.366, 6.71, 5.282], [5.448, 6.139, 9.89], [6.168, 2.715, 14.548], [1.14, 9.704, 21.645], [1.141, 6.206, 21.65], [3.866, 7.909, 12.808], [0.534, 2.623, 16.248], [1.139, 2.704, 21.646], [7.807, 8.981, 14.167], [7.439, 9.573, 18.032], [3.27, 1.023, 17.353], [5.585, 6.151, 14.045], [4.518, 10.111, 14.226], [4.583, 6.146, 17.98], [8.434, 2.208, 11.859], [3.546, 4.457, 19.636], [2.141, 2.811, 17.526], [8.795, 4.462, 19.635], [2.291, 7.955, 21.221], [6.43, 8.568, 15.868], [2.27, 9.711, 17.51], [8.799, 7.954, 19.636], [9.588, 4.388, 16.095], [2.288, 0.955, 21.218], [6.066, 0.957, 19.832], [5.562, 6.376, 16.143], [-0.295, 9.704, 20.116], [4.956, 6.206, 20.12], [2.852, 7.73, 17.528], [8.702, 7.991, 17.557], [8.792, 0.961, 19.633], [0.82, 4.457, 19.831], [8.832, 9.708, 21.584], [8.83, 2.709, 21.586], [7.311, 6.562, 17.344], [8.833, 6.206, 21.592], [4.462, 1.536, 15.909], [1.01, 7.808, 16.598], [0.524, 5.901, 16.009], [3.445, 4.362, 17.496], [6.07, 4.458, 19.83], [6.611, 4.504, 16.345], [9.999, 2.57, 17.998], [2.002, 5.746, 17.384], [3.542, 0.956, 19.636], [6.392, 6.206, 21.649], [3.582, 9.707, 21.594], [9.737, 1.0, 15.953], [0.612, 9.804, 16.207], [7.537, 0.957, 21.218], [9.806, 6.23, 17.877], [3.582, 6.204, 21.589], [7.542, 7.955, 21.22], [0.825, 7.956, 19.83], [2.288, 4.454, 21.22], [6.389, 2.708, 21.647], [6.072, 7.955, 19.832], [4.952, 2.707, 20.12], [6.391, 9.705, 21.646], [8.546, 0.977, 17.58], [9.988, 9.768, 18.0], [4.953, 9.705, 20.121], [6.529, 8.25, 12.899], [9.196, 8.664, 15.75], [-0.297, 2.707, 20.117], [6.021, 1.164, 11.981], [7.54, 4.457, 21.219], [0.817, 0.956, 19.829], [8.248, 4.625, 17.529], [-0.295, 6.207, 20.12], [4.748, 2.768, 18.012], [4.951, 4.138, 13.568], [3.547, 7.962, 19.639], [3.579, 2.706, 21.588], [7.471, 2.709, 17.701], [6.733, 0.746, 16.488], [9.409, 8.424, 13.142], [5.952, 2.634, 16.431], [4.292, 4.56, 15.711], [5.659, 1.032, 13.754], [3.095, 9.38, 13.51], [0.675, 6.555, 14.014], [1.518, 4.53, 13.13], [4.83, 9.836, 17.828], [3.2, 4.928, 12.934], [4.048, 2.333, 13.078]]}, "run_times": ["melt and quench of 2 cells with the learned potential PET-MAD, 64 runs (156 atoms): 2,020 to 5,730 s each on 4 vCPUs (AMD EPYC, Intel Xeon).", "r²SCAN relaxation, 128 runs (156 atoms): 102 to 724 s each on 16 vCPUs (AMD EPYC, Intel Xeon).", "HSE06 single point, 4 runs (156 atoms): 364 to 575 s each on 16 vCPUs (AMD EPYC)."]}